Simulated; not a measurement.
{"formula": "BaMn2As2", "space_group": "I4/mmm", "property": "formation and cohesive energy", "units": {"formation energy": "eV per atom", "cohesive energy": "eV per atom"}, "notes": ["These energies are for 0 K, without zero-point motion, and without spin–orbit coupling unless their method names it.", "The starting structure is a calculated one from the Materials Project, with 5 atoms in the primitive cell.", "Each ground state has the lowest of a few collinear magnetic orders, which needn't be the real crystal's.", "A method without structure_from relaxed the crystal itself. Its time sums all of its runs on this crystal, with any search of magnetic orders. A method with structure_from starts from that ground state, whose runs its time leaves out, and so does one with relaxed_again_from, which then relaxes the crystal by its own method. Runs on elements and free atoms, which many crystals share, are mostly left out too. Machines differ, so like runs' times can differ severalfold. K-points are counted before symmetry."], "calculated": {"the local density approximation": [{"method": "LDA", "program": "our DFT code", "notes": ["Its PAW files were made for PBE, and in tests two programs' LDA formation energies typically differed by 0.01 eV per atom, and by 0.02 in oxides."], "values": {"formation energy": -0.55}, "magnetic_order": "ferromagnetic, undecided", "vCPU_hours": 0.64, "longest_run": "Our DFT code, LDA single point with band energies (5 atoms, 972 k-points, bands at 210 k-points, spin-polarised): 36 s on 4 vCPUs (AMD EPYC)"}], "GGAs": [{"method": "AM05", "program": "VASP 6.6.1", "values": {"formation energy": -0.61}, "magnetic_order": "antiferromagnetic", "notes_on_the_results": {"notes": ["Its formation energy is from bcc Ba (space group Im-3m), fcc Mn (space group Fm-3m, not its usual form) and grey As (space group R-3m)."]}}, {"method": "BLYP", "program": "our DFT code", "values": {"formation energy": -0.666}, "magnetic_order": "antiferromagnetic", "vCPU_hours": 1.3, "longest_run": "Our DFT code, BLYP single point (20 atoms, 98 k-points, spin-polarised, light settings): 36 s on 4 vCPUs (AMD EPYC)"}, {"method": "PBE", "program": "VASP 6.6.1", "values": {"formation energy": -0.663}, "magnetic_order": "antiferromagnetic"}, {"method": "PBE", "program": "our DFT code", "values": {"formation energy": -0.663}, "magnetic_order": "antiferromagnetic", "vCPU_hours": 0.94, "longest_run": "Our DFT code, PBE relaxation (20 atoms, 98 k-points, spin-polarised, 6 steps): 51 s on 16 vCPUs (AMD EPYC)"}, {"method": "PBEsol", "program": "our DFT code", "values": {"formation energy": -0.606}, "magnetic_order": "antiferromagnetic", "vCPU_hours": 1.0, "longest_run": "Our DFT code, PBEsol single point (20 atoms, 256 k-points, spin-polarised): 36 s on 16 vCPUs (AMD EPYC)"}, {"method": "PBEsol", "program": "VASP 6.6.1", "values": {"formation energy": -0.606}, "magnetic_order": "antiferromagnetic"}, {"method": "revPBE", "program": "our DFT code", "values": {"formation energy": -0.679}, "magnetic_order": "antiferromagnetic", "vCPU_hours": 1.3, "longest_run": "Our DFT code, revPBE relaxation (20 atoms, 120 k-points, spin-polarised, 6 steps): 84 s on 16 vCPUs (Intel Xeon)"}, {"method": "RPBE", "program": "our DFT code", "values": {"formation energy": -0.687}, "magnetic_order": "antiferromagnetic", "vCPU_hours": 1.4, "longest_run": "Our DFT code, RPBE relaxation (20 atoms, 50 k-points, spin-polarised, 7 steps): 38 s on 16 vCPUs (Intel Xeon)"}], "GGAs with dispersion forces": [{"method": "BEEF-vdW", "program": "VASP 6.6.1", "values": {"formation energy": -0.74}, "magnetic_order": "antiferromagnetic"}, {"method": "optB86b-vdW", "program": "VASP 6.6.1", "values": {"formation energy": -0.696}, "magnetic_order": "antiferromagnetic"}, {"method": "optB88-vdW", "program": "VASP 6.6.1", "values": {"formation energy": -0.72}, "magnetic_order": "antiferromagnetic"}, {"method": "PBE+D3", "program": "our DFT code", "values": {"formation energy": -0.673}, "magnetic_order": "antiferromagnetic", "vCPU_hours": 0.94, "longest_run": "Our DFT code, PBE+D3 single point with band energies (5 atoms, 1,024 k-points, bands at 185 k-points, spin-polarised): 40 s on 4 vCPUs (AMD EPYC)"}, {"method": "rev-vdW-DF2", "program": "VASP 6.6.1", "values": {"formation energy": -0.684}, "magnetic_order": "antiferromagnetic"}, {"method": "revPBE+D3", "program": "our DFT code", "values": {"formation energy": -0.673}, "magnetic_order": "antiferromagnetic", "vCPU_hours": 1.0, "longest_run": "Our DFT code, revPBE+D3 single point with band energies (5 atoms, 864 k-points, bands at 628 k-points, spin-polarised): 53 s on 16 vCPUs (AMD EPYC)"}, {"method": "rVV10", "program": "VASP 6.6.1", "values": {"formation energy": -0.612}, "magnetic_order": "antiferromagnetic"}, {"method": "vdW-DF-cx", "program": "VASP 6.6.1", "values": {"formation energy": -0.685}, "magnetic_order": "antiferromagnetic", "notes_on_the_results": {"notes": ["Its formation energy is from bcc Ba (space group Im-3m), antiferromagnetic fcc Mn (space group Fm-3m, not its usual form) and grey As (space group R-3m)."]}}, {"method": "vdW-DF2", "program": "VASP 6.6.1", "values": {"formation energy": -0.672}, "magnetic_order": "antiferromagnetic"}, {"method": "vdW-DF3-opt2", "program": "VASP 6.6.1", "values": {"formation energy": -0.678}, "magnetic_order": "antiferromagnetic", "notes_on_the_results": {"notes": ["Its formation energy is from bcc Ba (space group Im-3m), antiferromagnetic fcc Mn (space group Fm-3m, not its usual form) and grey As (space group R-3m)."]}}], "meta-GGAs": [{"method": "LAK", "program": "VASP 6.6.1", "values": {"formation energy": -0.908}, "magnetic_order": "antiferromagnetic"}, {"method": "MS2", "program": "VASP 6.6.1", "values": {"formation energy": -0.801}, "magnetic_order": "antiferromagnetic", "notes_on_the_results": {"notes": ["Its formation energy is from bcc Ba (space group Im-3m), antiferromagnetic distorted δ-Mn (space group I4/mmm, not its usual form) and grey As (space group R-3m)."]}}, {"method": "revTPSS", "program": "VASP 6.6.1", "notes": ["In our tests this functional took one or more elements, which it isn't run on, to energies that seem too low by over 0.1 eV per atom. A compound could do the same."], "values": {"formation energy": -0.725}, "magnetic_order": "antiferromagnetic"}, {"method": "r²SCAN", "program": "our DFT code", "values": {"formation energy": -0.992, "cohesive energy": 3.84}, "magnetic_order": "antiferromagnetic", "vCPU_hours": 0.35, "longest_run": "Our DFT code, r²SCAN single point with band energies (5 atoms, 400 k-points, bands at 112 k-points, spin-polarised): 33 s on 4 vCPUs (AMD EPYC)", "notes_on_the_results": {"notes": ["Its formation energy is from bcc Ba (space group Im-3m), antiferromagnetic δ-Mn (space group Im-3m, lower in r²SCAN than its usual form) and black As (space group Cmce, not its usual form)."]}}, {"method": "r²SCAN", "program": "VASP 6.6.1", "values": {"formation energy": -0.994, "cohesive energy": 3.84}, "magnetic_order": "antiferromagnetic", "notes_on_the_results": {"notes": ["Its formation energy is from bcc Ba (space group Im-3m), antiferromagnetic δ-Mn (space group Im-3m, lower in r²SCAN than its usual form) and black As (space group Cmce, not its usual form)."]}}, {"method": "r²SCAN", "program": "ABINIT 10.8.3", "values": {"formation energy": -0.979}, "magnetic_order": "antiferromagnetic", "notes_on_the_results": {"notes": ["Its formation energy is from bcc Ba (space group Im-3m), antiferromagnetic δ-Mn (space group Im-3m, lower in r²SCAN than its usual form) and black As (space group Cmce, not its usual form)."]}}, {"method": "r²SCAN+D3", "program": "our DFT code", "values": {"formation energy": -1.003}, "magnetic_order": "antiferromagnetic", "vCPU_hours": 0.47, "longest_run": "Our DFT code, r²SCAN+D3 single point with band energies (5 atoms, 400 k-points, bands at 112 k-points, spin-polarised): 49 s on 4 vCPUs (AMD EPYC)"}, {"method": "r²SCAN+D4", "program": "our DFT code", "values": {"formation energy": -0.99}, "magnetic_order": "antiferromagnetic", "vCPU_hours": 0.4, "longest_run": "Our DFT code, r²SCAN+D4 single point with band energies (5 atoms, 400 k-points, bands at 112 k-points, spin-polarised): 36 s on 4 vCPUs (AMD EPYC)"}, {"method": "r²SCAN+rVV10", "program": "our DFT code", "values": {"formation energy": -0.998, "cohesive energy": 4.05}, "magnetic_order": "antiferromagnetic", "vCPU_hours": 0.6, "longest_run": "Our DFT code, r²SCAN+rVV10 relaxation (5 atoms, 147 k-points, spin-polarised, 6 steps): 32 s on 4 vCPUs (AMD EPYC)", "notes_on_the_results": {"notes": ["Its formation energy is from bcc Ba (space group Im-3m), antiferromagnetic δ-Mn (space group Im-3m, lower in r²SCAN+rVV10 than its usual form) and grey As (space group R-3m)."]}}, {"method": "SCAN", "program": "VASP 6.6.1", "values": {"formation energy": -0.932}, "magnetic_order": "antiferromagnetic"}], "hybrid functionals": [{"method": "B3LYP", "program": "our DFT code", "values": {"formation energy": -0.997}, "magnetic_order": "antiferromagnetic", "vCPU_hours": 3.1, "longest_run": "Our DFT code, B3LYP relaxation (5 atoms, 75 k-points, spin-polarised, 4 steps): 3.6 min on 16 vCPUs (Intel Xeon)"}, {"method": "HSE06", "program": "our DFT code", "values": {"formation energy": -0.987}, "magnetic_order": "antiferromagnetic", "vCPU_hours": 2.7, "longest_run": "Our DFT code, HSE06 relaxation (5 atoms, 75 k-points, spin-polarised, 5 steps): 1.8 min on 16 vCPUs (Intel Xeon)"}, {"method": "HSEsol", "program": "our DFT code", "values": {"formation energy": -1.009}, "magnetic_order": "antiferromagnetic", "vCPU_hours": 4.3, "longest_run": "Our DFT code, HSEsol relaxation (5 atoms, 75 k-points, spin-polarised, 6 steps): 5.1 min on 16 vCPUs (Intel Xeon)", "notes_on_the_results": {"notes": ["Its formation energy is from bcc Ba (space group Im-3m), antiferromagnetic δ-Mn (space group Im-3m, not its usual form) and black As (space group Cmce; HSEsol puts this form 19 meV per atom lower than grey As)."]}}, {"method": "PBE0", "program": "our DFT code", "values": {"formation energy": -1.009}, "magnetic_order": "antiferromagnetic", "vCPU_hours": 3.0, "longest_run": "Our DFT code, PBE0 relaxation (5 atoms, 75 k-points, spin-polarised, 4 steps): 2.5 min on 16 vCPUs (AMD EPYC)"}, {"method": "r²SCAN0", "program": "our DFT code", "values": {"formation energy": -1.116}, "magnetic_order": "antiferromagnetic", "vCPU_hours": 2.7, "longest_run": "Our DFT code, r²SCAN0 single point (5 atoms, 75 k-points, spin-polarised): 82 s on 16 vCPUs (AMD EPYC)"}, {"method": "r²SCANh", "program": "our DFT code", "values": {"formation energy": -1.052}, "magnetic_order": "antiferromagnetic", "vCPU_hours": 3.3, "longest_run": "Our DFT code, r²SCANh relaxation (5 atoms, 75 k-points, spin-polarised, 4 steps): 2.7 min on 16 vCPUs (AMD EPYC)"}]}, "without_a_value": [{"methods": ["PBE+U in our DFT code"], "why": "It ran, and gave no value of this that we count."}, {"methods": ["r²SCAN-L in VASP"], "why": "Our set-up doesn't run it."}, {"methods": ["OFR2 in VASP"], "why": "Our set-up doesn't run it."}], "notes_on_the_results": {"notes_on_several_methods": [{"methods": ["BLYP", "PBE", "PBEsol", "revPBE", "RPBE", "BEEF-vdW"], "note": "Its formation energy is from bcc Ba (space group Im-3m), α-Mn (space group I-43m, taken as ferrimagnetic, unlike the real metal) and grey As (space group R-3m)."}, {"methods": ["optB86b-vdW", "optB88-vdW", "PBE+D3", "rev-vdW-DF2", "revPBE+D3", "rVV10", "vdW-DF2", "revTPSS"], "note": "Its formation energy is from bcc Ba (space group Im-3m), antiferromagnetic γ-Mn (space group I4/mmm, not its usual form) and grey As (space group R-3m)."}, {"methods": ["LAK", "r²SCAN+D3", "r²SCAN+D4", "SCAN", "B3LYP", "HSE06", "PBE0", "r²SCAN0", "r²SCANh"], "note": "Its formation energy is from bcc Ba (space group Im-3m), antiferromagnetic δ-Mn (space group Im-3m, not its usual form) and grey As (space group R-3m)."}]}}